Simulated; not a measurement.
{"formula": "Na6HCl5", "space_group": "C2/m", "property": "Bader charges", "method": {"name": "r²SCAN, with Bader's analysis of the density", "program": "our DFT code", "known_error": "In our tests on over 100 crystals, our DFT code's and VASP's mean charges of an element differed by 0.01 e in the median, and by about 0.3 e at most, in perchlorates, where our DFT code's match a calculation with all the electrons."}, "notes": ["A Bader charge is not an oxidation state: in a salt it's usually smaller, and in an alloy it also counts how the atoms share the space.", "Our own script averages the atoms' charges, and gives any maximum of the density on a bond between two like atoms of a non-metal or metalloid to those atoms.", "The remaining notes are on the crystal's structure and ground state.", "The gap in r²SCAN is typically 20 to 30% too narrow, by our tests."], "structure": {"cell": {"a": 6.765, "b": 11.719, "c": 6.756, "beta": 109.48}, "sites": [["Na", "4i", 0.2362, 0, 0.7604], ["Na", "8j", 0.2399, 0.1589, 0.2425], ["H", "2a", 0, 0, 0], ["Cl", "2d", 0, 0.5, 0.5], ["Cl", "4g", 0, 0.3332, 0], ["Cl", "4h", 0, 0.1676, 0.5]], "relaxed_in": "r²SCAN", "starting_structure": "a calculated one from the Alexandria database"}, "values": {"mean_charges_e": {"Na": 0.88, "H": -0.82, "Cl": -0.89}, "mean_basin_volumes_Å3": {"Na": 9.4, "H": 23.2, "Cl": 34.6}}, "ground_state": {"method": "r²SCAN", "program": "our DFT code", "energy_above_hull_meV_per_atom": 21, "magnetic_order": "none"}, "run_times": {"this_property": ["Our DFT code, r²SCAN single point with Bader charges (12 atoms, 180 k-points): 43 s on 4 vCPUs (Intel Xeon)."]}}